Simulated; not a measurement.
{"property": "core-level binding energies and their shifts (XPS)", "surface": "bare RuAl(110)", "species": "AlMe3 (trimethylaluminium), adsorbed whole. Its Al is bonded to 1 Al and 2 Ru of the surface; 2 of its C are each bonded to 1 Ru of the surface.", "structure_from": "r²SCAN+rVV10 in our DFT code relaxed it, after a search with a learned potential. It's the lowest structure found in which the adsorbate stays whole, and its reactions, which may lead lower, weren't searched for. In that functional it lies at -2.15 eV from the clean slab and the free adsorbate.", "series": ["Core levels after adsorption of the methylaluminium chlorides on bare RuAl(110), changing the number of Cl", "Core levels after adsorption of compounds of Al on bare RuAl(110), changing the ligands", "Core levels after adsorption of the compounds MMe3 on bare RuAl(110), changing the central atom M", "Core levels after adsorption of AlMe3 on bare silicides and aluminides, changing the compound"], "slab": "The slab was cut from the bulk crystal, with 4 atomic layers. The lowest 2 are held at the bulk's places. Here its cell has 32 Ru, 33 Al, 3 C and 9 H in all, on 1.00 nm², which makes 1.00 of the added species per nm².", "definition": "A binding energy is the energy that takes one electron out of that atom's core shell, with the other electrons relaxed and the nuclei held, as in the main line of an X-ray photoelectron spectrum (XPS). It counts from the Fermi level. For a shift from a gas, the clean face's work function is added. A shift is this line less the other, so that a positive one is a higher binding energy. Its initial-state part is the change in the depth of the shell's Kohn–Sham level without a hole, and its final-state part is the rest, which is negative where the hole is better screened. Satellites, multiplets and vibrations are left out.", "method": "Plane-wave PAW DFT in VASP 6.6.1, in r²SCAN, RPBE and PBEsol, all on that one structure, with a cutoff of 450 eV, real-space projectors, Gaussian smearing of 0.15 eV, a Γ-centred 3×3 mesh, and the Coulomb kernel cut off across the vacuum. The PAW files are Ru, Al_GW, C and H. Each energy is the difference of two self-consistent total energies, with and without the hole (ΔSCF). The hole is spherical and has no spin, and the rest of the core is frozen. The runs have no spin. The electron goes to the Fermi level. Our own classical correction, for a charge and its mirror image with the calculated dipole, takes out the repulsion of the hole's periodic images. Charges are Bader's, from critic2, and count the hole's own. They're only a rough guide to a shift, since a hole makes its atom's basin swell, and the border between two atoms of one element moves easily. So a species' gain of Bader electrons overstates what the hole draws from the slab, most of all where its atom is bonded to the surface. A bond here is a distance within about 0.4 Å of the sum of two covalent radii.", "scale": "The calculation gives only differences, so each functional is made to match one measured line of each element, which no shift depends on: Al 2p3/2 at 72.7 eV from the Fermi level in aluminium (as given by Preobrajenski et al., 2021); C 1s at 290.84 eV in CH4 gas (as given by Wang and Chong, 2025); Ru 3d5/2 at 280 eV from the Fermi level in ruthenium (as given by the X-Ray Data Booklet).", "known_errors": "Our lab check was on faces of metals, clean and with atoms or small molecules. r²SCAN missed 19 measured shifts of the substrate's own top atoms by 0.07 eV on average, or 20% of their mean size (RPBE by 0.06 eV and PBEsol by 0.06 eV), and by 0.1 at most, and had the right sign in 15 of the 15 of 0.2 eV or more. It missed 34 binding energies by 0.20 eV on average, or 0.05% (RPBE by 0.26 eV and PBEsol by 0.27 eV), and by 0.7 at most. In a change of those from one species or surface to another it missed by 0.29 eV, or 23% of the changes' mean size. That met our own marks. It had no case like this one, with such a species on this sort of substrate, so these values' errors may be larger. The scale of Al and Ru is set in a metallic crystal, and carries over to other materials less well. On such scales r²SCAN's binding energies of gases were off from measurements by -0.1 to +0.1 eV for Sn, -1.2 to -0.3 eV for Ti, -1.1 to -0.3 eV for Cr, +0.3 to +0.4 eV for Fe and +0.2 to +0.9 eV for Co (at most 0.3%), and no other element was tested. A distance between such a line and another element's has that error too, and shifts between like compounds should be surer. On the molecules by which we chose the PAW files, r²SCAN's shifts differed on average from those of all-electron PySCF, whose whole core relaxes, by 0.15 eV for Al (6%; 6 molecules; 0.09 eV in the final-state part alone), 0.05 eV for C (1%; 10 molecules; 0.03 eV in the final-state part alone) and 0.34 eV for Ru (5%; 3 molecules; 0.07 eV in the final-state part alone). In tests on Al, Cu or Ru, a line moved by 0.02 eV on average and 0.07 at most with the holes twice as far apart, at the same coverage (6 holes, in PBEsol); by 0.01 eV on average and 0.02 at most with a finer k-mesh (6 holes, in PBEsol); by 0.04 eV on average and 0.14 at most with a cutoff of 600 eV and exact projectors (6 holes, in r²SCAN). At the top of a tall species the holes' distance moved one by 0.11 eV. No thicker slab of a metal was tested. No shift of a surface species from a free molecule was checked against measurements, and such a one also has the error of the face's vacuum level. The lines are for this coverage, and include the field of the species in the other cells. In three PBEsol tests outside metals, a quarter of the coverage moved a line by 0.14 to 0.37 eV, or 14 to 27% of the species' change to the vacuum level. A line also depends on its structure: bonds 0.02 Å shorter moved one molecule's Hf 4f by 0.22 eV.", "substrate": {"about": "Its own lines are of a hole in a supercell of 128 atoms of the bulk crystal, at the slab's calculated lattice. The scales' crystals have lattices of their own, so even a pure metal's line can differ a little from the one that sets its scale.", "binding_energy_eV": {"Ru 3d5/2": {"r²SCAN": 278.67, "RPBE": 278.71, "PBEsol": 278.68}, "Al 2p3/2": {"r²SCAN": 71.62, "RPBE": 71.71, "PBEsol": 71.67}}, "clean_face's_work_function_eV": {"r²SCAN": 4.75, "RPBE": 4.58, "PBEsol": 4.8}, "work_function_with_the_species_in_r²SCAN_eV": 4.32}, "lines": [{"line": "Al 2p3/2", "atom": "Al1", "which_is": "Al in AlMe3, bonded to 3 C, and to 2 Ru and Al of the surface", "atoms_like_it_with_itself": 1, "bond_lengths_ang": {"C": [1.96, 2.13, 2.13], "surface Ru": [2.51, 2.51], "surface Al": [2.68]}, "height_over_the_clean_face's_outermost_heavy_atom_ang": 2.1, "binding_energy_eV": {"r²SCAN": 72.75, "RPBE": 72.79, "PBEsol": 72.72}, "shifts": [{"from": "the substrate's own line", "eV": {"r²SCAN": 1.13, "RPBE": 1.08, "PBEsol": 1.05}, "initial-state_part_in_r²SCAN_eV": 0.65, "final-state_part_in_r²SCAN_eV": 0.48}, {"from": "free AlMe3's Al bonded to 3 C", "eV": {"r²SCAN": -1.85, "RPBE": -1.91, "PBEsol": -1.8}, "initial-state_part_in_r²SCAN_eV": 1.01, "final-state_part_in_r²SCAN_eV": -2.86}], "in_r²SCAN": {"bader_charge_without_and_with_the_hole_e": [2.15, 1.46], "species'_gain_of_bader_electrons_with_the_hole": 1.35, "correction_for_the_hole's_images_already_included_eV": -0.02}}, {"line": "C 1s", "atom": "C2", "which_is": "C in AlMe3, bonded to 3 H and Al, and to Ru of the surface", "atoms_like_it_with_itself": 2, "bond_lengths_ang": {"H": [1.09, 1.09, 1.11], "Al": [2.13], "surface Ru": [2.33]}, "height_over_the_clean_face's_outermost_heavy_atom_ang": 2.5, "binding_energy_eV": {"r²SCAN": 283.76, "RPBE": 283.84, "PBEsol": 283.89}, "shifts": [{"from": "free AlMe3's C bonded to 3 H and Al", "eV": {"r²SCAN": -0.95, "RPBE": -1.02, "PBEsol": -0.86}, "initial-state_part_in_r²SCAN_eV": 1.83, "final-state_part_in_r²SCAN_eV": -2.78}], "in_r²SCAN": {"bader_charge_without_and_with_the_hole_e": [-0.59, -1.27], "species'_gain_of_bader_electrons_with_the_hole": 0.58, "correction_for_the_hole's_images_already_included_eV": -0.03}}, {"line": "C 1s", "atom": "C3", "which_is": "C in AlMe3, bonded to 3 H and Al", "atoms_like_it_with_itself": 1, "bond_lengths_ang": {"H": [1.09, 1.09, 1.1], "Al": [1.96]}, "height_over_the_clean_face's_outermost_heavy_atom_ang": 3.4, "binding_energy_eV": {"r²SCAN": 283.16, "RPBE": 283.25, "PBEsol": 283.27}, "shifts": [{"from": "free AlMe3's C bonded to 3 H and Al", "eV": {"r²SCAN": -1.54, "RPBE": -1.61, "PBEsol": -1.48}, "initial-state_part_in_r²SCAN_eV": 0.41, "final-state_part_in_r²SCAN_eV": -1.95}], "in_r²SCAN": {"bader_charge_without_and_with_the_hole_e": [-0.72, -1.37], "species'_gain_of_bader_electrons_with_the_hole": 0.56, "correction_for_the_hole's_images_already_included_eV": -0.13}}, {"line": "Ru 3d5/2", "atom": "Ru4", "which_is": "surface Ru bonded to 6 Al and 4 Ru, and to C and Al of the species", "atoms_like_it_with_itself": 2, "bond_lengths_ang": {"Al": [2.57, 2.58, 2.59, 2.63, 2.69, 2.7], "Ru": [2.93, 3.09, 3.11, 3.11], "species C": [2.33], "species Al": [2.51]}, "height_over_the_clean_face's_outermost_heavy_atom_ang": 0.2, "binding_energy_eV": {"r²SCAN": 278.91, "RPBE": 278.93, "PBEsol": 278.9}, "shifts": [{"from": "the substrate's own line", "eV": {"r²SCAN": 0.25, "RPBE": 0.22, "PBEsol": 0.22}, "initial-state_part_in_r²SCAN_eV": 0.27, "final-state_part_in_r²SCAN_eV": -0.02}], "in_r²SCAN": {"bader_charge_without_and_with_the_hole_e": [-1.77, -1.56], "correction_for_the_hole's_images_already_included_eV": 0.0}}, {"line": "Al 2p3/2", "atom": "Al5", "which_is": "surface Al bonded to 6 Ru and 4 Al, and to Al of the species", "atoms_like_it_with_itself": 1, "bond_lengths_ang": {"Ru": [2.5, 2.5, 2.58, 2.59, 2.62, 2.63], "Al": [2.84, 2.91, 2.98, 2.98], "species Al": [2.68]}, "height_over_the_clean_face's_outermost_heavy_atom_ang": -0.1, "binding_energy_eV": {"r²SCAN": 71.72, "RPBE": 71.83, "PBEsol": 71.82}, "shifts": [{"from": "the substrate's own line", "eV": {"r²SCAN": 0.11, "RPBE": 0.12, "PBEsol": 0.15}, "initial-state_part_in_r²SCAN_eV": 0.27, "final-state_part_in_r²SCAN_eV": -0.16}], "in_r²SCAN": {"bader_charge_without_and_with_the_hole_e": [1.78, 0.17], "correction_for_the_hole's_images_already_included_eV": 0.0}}], "agreement_of_the_functionals": {"shifts_whose_sign_they_agree_on": 6, "shifts_whose_sign_they_disagree_on": 0, "their_mean_span": "0.09 eV, or 10% of the shifts' mean size"}, "clean_face's_top_atoms'_binding_energies_in_r²SCAN_eV": ["Ru bonded to 6 Al and 4 Ru, 0.0 Å deep: 278.53", "Al bonded to 6 Ru and 4 Al, 0.0 Å deep: 71.71", "Al bonded to 8 Ru and 6 Al, 2.1 Å deep: 71.68", "Ru bonded to 8 Al and 6 Ru, 2.1 Å deep: 278.81"], "structure": {"about": "In Å, with z along the outward normal. The atoms with lines are numbered, and the rest of the species and the slab's nearest atoms follow.", "cell_ang": [[11.907, 0.0, 0.0], [-5.954, 8.42, 0.0], [0.0, 0.0, 21.0]], "atoms": ["Al1 0.00 0.00 0.00", "C2 -1.85 0.99 0.38", "C3 -0.01 -1.45 1.33", "Ru4 -1.54 0.58 -1.90", "Al5 0.00 -1.53 -2.20", "C 1.85 0.97 0.39", "H 2.51 0.21 0.81", "H 1.14 1.21 1.20", "H 2.40 1.91 0.33", "H -2.38 1.94 0.33", "H -1.13 1.22 1.20", "H -2.52 0.24 0.80", "H 0.87 -2.09 1.21", "H -0.02 -1.09 2.36", "H -0.89 -2.09 1.20", "Ru 1.54 0.57 -1.90", "Ru 1.50 -1.52 -4.20", "Ru -1.50 -1.52 -4.20", "Al -2.98 -1.54 -2.11", "Ru 1.48 -3.65 -2.12", "Al -2.98 2.71 -2.13", "Ru -1.48 -3.65 -2.11", "Al 0.01 2.64 -2.12", "Al -2.97 -5.72 -2.14", "Al -2.97 0.57 -4.18", "Al 0.00 0.57 -4.11", "Al 0.00 -3.64 -4.21", "Ru -4.47 0.58 -2.11", "Al 2.98 -1.55 -2.11", "Ru -1.48 2.67 -4.19", "Ru -1.49 -7.84 -2.11"]}, "run_times": ["the ground state of a slab in VASP, in PBEsol and then RPBE and then r²SCAN (77 atoms): 792 s on 16 vCPUs (AMD EPYC).", "a core hole of a slab in VASP, in PBEsol and then RPBE and then r²SCAN, 5 runs (77 atoms): 767 to 1,305 s each on 16 vCPUs (AMD EPYC, Intel Xeon)."]}